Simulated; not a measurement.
{"formula": "Sc2MoO6", "space_group": "P4_2/mnm", "property": "surface energy and band edges", "of": {"face": "(1 1 0)", "termination": "O, with 2 O at 0.15 Å beneath it as cut"}, "method": {"name": "r²SCAN on a slab, with HSE06 for the band edges that are marked so", "program": "dft", "known_error": "In our tests on ten faces, ionisation energies were on average 0.4 eV off in HSE06 and 0.8 in r²SCAN, and up to 1.1 and 1.7 too low (MgO), and seven faces' affinities 0.3 and 0.4 eV off on average, and up to 0.9 and 1.2; the surface energy is untested."}, "notes": ["The band edges are the crystal's own, and leave out the face's states in the gap.", "The cut breaks 6.4 Sc–O (2.09 Å) and 3.2 Mo–O (1.93 Å) bonds per nm², for the two new faces together.", "The slab is bare and stoichiometric. A learned potential (PET-OMat) chose its cut and starting positions, from which r²SCAN relaxed it, with its middle held. A reconstruction may have been missed.", "The remaining notes are on the crystal's structure and ground state.", "The gap in r²SCAN is typically 20 to 30% too narrow, by our tests."], "caution": "Some of these results are doubtful; see the notes after them.", "structure": {"cell": {"a": 4.752, "c": 9.309}, "sites": [["Sc", "4e", 0, 0, 0.3333], ["Mo", "2a", 0, 0, 0], ["O", "4f", 0.2875, 0.2875, 0], ["O", "8j", 0.3101, 0.3101, 0.3472]], "relaxed_in": "r²SCAN", "starting_structure": "a calculated one from the Alexandria database", "slab": {"atoms": 108, "thickness_A": 20.2, "surface_cell": {"a": 6.72, "b": 9.31, "gamma": 90.0}}}, "values": {"surface_energy_J_per_m2": 0.89, "ionisation_energy_eV": 7.4, "electron_affinity_eV": 5.27, "ionisation_energy_hse06_eV": 8.16, "electron_affinity_hse06_eV": 5.08, "gap_at_face_eV": 1.57, "filled_surface_states_above_valence_top_eV": 0.34, "empty_surface_states_below_conduction_bottom_eV": 0.22, "tensile_surface_stress_averaged_over_directions_N_per_m": 0.3, "outer_atoms_move_out_from_slab_middle_A": {"O": -0.13}}, "ground_state": {"method": "r²SCAN", "program": "dft", "energy_above_hull_meV_per_atom": 50, "magnetic_order": "none"}, "notes_on_the_results": {"notes": ["The surface energy isn't converged with thickness: a thinner slab gives 0.8 J/m².", "The surface stress isn't converged with thickness: a thinner slab gives 1.1 N/m.", "Another cut of this face gives 0.82 J/m²."]}, "run_times": {"this_property": ["The learned potential PET-OMat, first guess at the structure, which DFT may not use (18 atoms): 20 s on 4 vCPUs (Intel Xeon).", "The learned potential PET-OMat, screening and relaxations of candidate slabs, 3 runs (at most 128 atoms): from 2.0 min (1 face) to 8.1 min (13 faces) on 16 vCPUs, summing to 14 min.", "r²SCAN relaxation in a fixed cell, 2 runs (72 atoms, 6 k-points, cell with vacuum): 19 s (6 steps) and 32 s (8 steps) on 16 vCPUs (AMD EPYC).", "r²SCAN single point, 3 runs: from 12 s (18 atoms, 90 k-points) to 64 s (72 atoms, 9 k-points, cell with vacuum) on 4 vCPUs, summing to 1.7 min.", "r²SCAN single point (72 atoms, 9 k-points, cell with vacuum): 27 s on 16 vCPUs (AMD EPYC).", "r²SCAN relaxation in a fixed cell, 6 runs (cell with vacuum): from 25 s (54 atoms, 8 k-points, 6 steps) to 48 s (90 atoms, 8 k-points, 9 steps) on 16 vCPUs (AMD EPYC), summing to 4.0 min.", "r²SCAN single point, 6 runs (cell with vacuum): from 15 s (54 atoms, 10 k-points) to 31 s (90 atoms, 15 k-points) on 16 vCPUs (AMD EPYC), summing to 2.4 min.", "r²SCAN single point, 5 runs: from 13 s (18 atoms, 60 k-points) to 39 s (72 atoms, 4 k-points, cell with vacuum) on 4 vCPUs (AMD EPYC), summing to 2.6 min.", "r²SCAN single point with band energies, 4 runs (cell with vacuum): from 51 s (90 atoms, 10 k-points, bands at 18 k-points) to 74 s (90 atoms, 15 k-points, bands at 18 k-points) on 16 vCPUs (AMD EPYC), summing to 4.1 min.", "r²SCAN single point with band energies (18 atoms, 75 k-points, bands at 1 k-point): 6 s on 4 vCPUs (AMD EPYC).", "HSE06 single point with band energies (18 atoms, 75 k-points, bands at 3 k-points): 17 s on 16 vCPUs (AMD EPYC).", "HSE06 single point, 4 runs (cell with vacuum): from 80 s (54 atoms, 6 k-points) to 1.9 min (72 atoms, 4 k-points) on 16 vCPUs (AMD EPYC), summing to 6.2 min.", "Together these used 8.8 vCPU-hours.", "These runs were for 4 cuts of its faces together."]}}